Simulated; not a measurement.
{"formula": "Mg2GeSiN4", "space_group": "Pmn2_1", "property": "Pockels effect", "method": {"name": "r²SCAN perturbation theory for χ⁽²⁾, the Raman tensors, the Born charges and the vibrations at Γ, in a clamped cell at 0 K and at low optical frequency", "program": "The DFT code, with our own scripts for combining those by Veithen, Gonze and Ghosez's formula", "known_error": "In our tests on ten bulk crystals with gaps over 1.5 eV in r²SCAN, a main entry was typically 16% from the measured one and 0.6 to 1.3 times it, but three or four times off against films of AlN and GaN, and other entries were rougher."}, "notes": ["r is in Voigt's notation, with x, y and z along a, b and c. Symmetry gives the entries that aren't listed, and all change sign in the inverted crystal.", "Each largest value is over all polarisations of the light and directions of the field. The field's sense, which isn't given, is the one that makes r positive, and its parts' signs follow that.", "A field E changes the refractive index n by −n³rE/2.", "The remaining notes are on the crystal's structure and ground state.", "The gap in r²SCAN is typically 20 to 30% too narrow, by our tests."], "structure": {"cell": {"a": 6.137, "b": 5.701, "c": 5.083}, "sites": [["Mg", "4b", 0.2497, 0.1688, 0], ["Ge", "2a", 0, 0.3494, 0.4904], ["Si", "2a", 0, 0.657, 0.99], ["N", "2a", 0, 0.377, 0.1261], ["N", "2a", 0, 0.6393, 0.6487], ["N", "4b", 0.2395, 0.8121, 0.0858]], "relaxed_in": "r²SCAN", "starting_structure": "a calculated one from the Alexandria database"}, "values": {"largest_r_pm_per_V": 0.95, "largest_n3r_pm_per_V": 8.86, "largest_n3r_over_the_permittivity_along_the_field_pm_per_V": 0.97, "of_the_largest_r": {"light_polarised": "along c", "field": "along c", "electrons_part_pm_per_V": -0.14, "ions_part_pm_per_V": 1.08, "clamped_permittivity_along_the_field": 9.12, "vibrations_that_give_most": [{"frequency_cm-1": 639, "part_pm_per_V": 0.44, "kinetic_energy": "77% on N and 14% on Si"}, {"frequency_cm-1": 650, "part_pm_per_V": 0.35, "kinetic_energy": "93% on N"}, {"frequency_cm-1": 382, "part_pm_per_V": 0.17, "kinetic_energy": "56% on Mg, 20% on Si and 14% on N"}]}, "r_pm_per_V": {"r33": -0.95, "r13": 0.86, "r51": 0.66, "r23": 0.43, "r42": 0.14}, "electrons_parts_pm_per_V": {"r33": 0.14, "r13": 0.11, "r51": 0.11, "r23": -0.3, "r42": -0.28}, "ions_parts_pm_per_V": {"r33": -1.08, "r13": 0.75, "r51": 0.55, "r23": 0.73, "r42": 0.43}, "refractive_indices_for_light_polarised": {"along a": 2.143, "along b": 2.041, "along c": 2.109}}, "ground_state": {"method": "r²SCAN", "program": "dft", "energy_above_hull_meV_per_atom": 55, "magnetic_order": "none"}, "notes_on_the_results": {"notes": ["The electrons' response keeps r²SCAN's own gap, which is about 3.1 eV on its k-mesh, though a mesh can miss the band edges. The cell is clamped, as above its acoustic resonances, so the part that a piezoelectric strain adds is left out.", "The product n³r is largest for about the same light and field as r.", "The ratio of n³r to the clamped permittivity along the field is largest for about the same light and field as r."]}, "run_times": {"this_property": ["r²SCAN DFPT Raman tensors and χ⁽²⁾ with their ground state (16 atoms, 3×3×3 k-mesh, 252-point k-mesh for the density and further k-points of its own for the field's response): 80 s on 16 vCPUs (AMD EPYC).", "r²SCAN DFPT Γ-point phonons, permittivity and Born charges with their ground state (16 atoms, 54 k-points, further k-points of its own for the field's response): 78 s on 4 vCPUs (AMD EPYC 9R45).", "Together these used 27 vCPU-minutes."]}}